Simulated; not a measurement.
{"formula": "Hf3AlB8", "space_group": "P6/mmm", "property": "optical response and colour of a metal", "method": {"name": "r²SCAN", "program": "dft", "known_error": "In our tests on 21 metals, its reflectance near 633 nm missed the measured one by 4 percentage points in the median, but by 19 to 28 in copper, TiN and AuAl₂, and in an earlier test by 38 in VN."}, "notes": ["The spectrum is that of independent particles, without local fields or spin–orbit coupling. The free electrons' damping isn't calculated, but taken as 0.1 eV. The transitions between bands are smeared by 0.1 eV, and their lifetimes, which would smooth peaks and dips, are left out.", "A reflectance is a flat surface's at normal incidence, and the colour is that of its mirror reflection in daylight. They and ε are means over polarisations. The film is free-standing and has that mean ε, and the sunlight is AM1.5G. The sphere is far smaller than the wavelength, and a value for a range is a mean over photon energy.", "The lowest plasmon is taken as the first energy at which ε₁ rises through zero with an ε₂ under 2, or under 5 if that zero is sharp. The strongest peak of energy loss can lie far higher. Over 8 eV ε₁ often grazes zero, so the plasmon can be many eV wide, and another zero could have counted. Its energy hasn't been tested against measurement."], "values": {"unscreened_plasma_energy_of_free_electrons_eV": 4.04, "least_unscreened_plasma_energy_over_polarisations_eV": 3.58, "polarisation_of_plasmon_and_onset": "across c", "lowest_plasmon_eV": 22.54, "interband_onset_eV": null, "reflectance_percent": {"450 nm": 50, "550 nm": 49, "633 nm": 50, "650 nm": 51}, "permittivity_at_633_nm": {"ε1": 4.2, "ε2": 19}, "interband_ε2": {"0.5 eV": 29, "0.75 eV": 34, "1 eV": 33, "1.25 eV": 27, "1.5 eV": 24, "2 eV": 19, "3 eV": 14, "5 eV": 9.7}, "colour_CIELAB": {"L*": 76, "a*": 1, "b*": 0, "C*": 1}, "sunlight_absorbed_by_an_opaque_piece_percent": 46, "daylight_through_a_10_nm_film_percent": 24, "width_of_hyperbolic_range_eV": 0.0, "absorption_of_a_small_sphere_in_water_um2_per_um3": {"400 to 700 nm": 13, "700 to 1350 nm": 5.2}, "mean_interband_ε2_from_800_to_2500_nm": 30}, "structure": {"cell": {"a": 3.092, "c": 13.857}, "sites": [["Hf", "1a", 0, 0, 0], ["Hf", "2e", 0, 0, 0.2516], ["Al", "1b", 0, 0, 0.5], ["B", "4h", "1/3", "2/3", 0.1263], ["B", "4h", "1/3", "2/3", 0.3835]], "relaxed_in": "r²SCAN", "starting_structure": "a calculated one, made by putting other elements into a structure from the Materials Project or the Crystallography Open Database and relaxing it with the learned potential PET-OMat"}, "ground_state": {"method": "r²SCAN", "program": "dft", "energy_above_hull_meV_per_atom": 50, "magnetic_order": "none"}, "notes_on_the_results": {"notes": ["The free electrons' plasma energy is 4.04 eV (4.3 across c and 3.6 along c). The plasmon is given for light polarised across c, where the crystal conducts best. That polarisation's ε₁ first rises through zero at 0.86 eV, but with an ε₂ of 35 that is too damped to count as a plasmon. The lowest zero that is sharp, or has little loss, is the plasmon at 22.54 eV.", "Up to 8 eV, the mean ε₂ of the transitions between bands has a local peak of 34 at 0.8 eV. For light polarised across c, the ε₂ of the transitions between bands is already over 1 at 0.3 eV, the lowest energy that is looked at, so no onset is given. A clear window, in which it stays under 1 just above the plasmon, is looked for only where the plasmon lies under 5 eV.", "The absorption of a small sphere of it in water has no strong, clear peak between 0.5 and 5 eV, but rises to 41 μm² per μm³ by 5 eV. The sphere's plasmon needs ε₁ near −3.5 and a small ε₂.", "From 2.76 eV to 3.75 eV, ε₁ is negative for one polarisation and positive for another, and that is the widest of several such stretches. But to count as hyperbolic it has to be larger in size than ε₂ in both, and no such range is 0.05 eV wide. Within that stretch it comes nearest at 3.00 eV, where ε is 3.4 + 13i across c and −4.4 + 17i along c."]}, "run_times": {"this_property": ["r²SCAN single point with independent-particle optics (12 atoms, 784 k-points, 108 bands, k·p interpolation between the k-points): 84 s on 4 vCPUs (AMD EPYC)."]}}